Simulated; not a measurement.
{"formula": "Mg2Ge", "space_group": "Fm-3m", "property": "point defect", "of": {"defect": "As on Ge's site"}, "method": {"name": "HSE06 supercell at one k-point, with the atoms held where r²SCAN left them after a search in PBEsol, and corrected for its size", "program": "VASP 6.6.1, with our DFT code for the band gap and the permittivities, and pydefect 0.10.1 for the correction", "known_error": "Twenty donors' levels were 0.13 eV from measured ones on average, but the eight deeper than 0.1 eV were 0.3 off and the worst 1.2."}, "notes": ["Charges from +1 to −1 were calculated, in a supercell of 48 atoms whose images lie 11.0 Å apart. There, at one mean-value k-point, away from Γ, VASP relaxed seven defect structures with PBEsol, and then, with r²SCAN, the best at each charge that the defect held. A relaxation stops, often at its first step in the second functional, once it is predicted to gain under 4 meV more in the first or 8 meV in the second, and that gain is counted. One that runs out of steps may have up to 50 meV left. The size correction (after Kumagai and Oba) uses a static permittivity of 19.6.", "Only the nearest neighbours are listed, so longer bonds may be left out.", "A shallow level's depth isn't the hybrid's own, since the model takes its mass and permittivity from the study in r²SCAN."], "caution": "Some of these results are doubtful; see the notes after them.", "values": {"host_band_gap_eV": 0.51, "stable_charges": [1, 0], "transition_levels": [{"charges": "+1/0", "above_valence_band_eV": 0.51, "below_conduction_band_eV": 0.0, "kind": "shallow donor"}]}, "structure": {"cell": {"a": 6.367}, "sites": [["Mg", "8c", 0.25, 0.25, 0.25], ["Ge", "4a", 0, 0, 0]], "relaxed_in": "r²SCAN", "starting_structure": "a measured one from the Crystallography Open Database"}, "ground_state": {"method": "r²SCAN", "program": "our DFT code", "energy_above_hull_meV_per_atom": 0, "magnetic_order": "none"}, "notes_on_the_results": {"notes": ["VASP then ran HSE06 on two of the defect's structures and on the perfect cell, with the atoms held. Those are the states that were stable in r²SCAN or might become so, and the hybrid hasn't tested any other charge. The valence-band top is the perfect cell's highest level, moved by r²SCAN's step from its k-point to the true top, and the gap of 0.5 eV is HSE06's by our DFT code.", "As the Fermi level rises through the gap, the defect's charge goes from +1 to 0. (+1/0) is shallow: no deeper state of its electron was found, and a hydrogen-like model with a calculated band mass of 0.26 free-electron masses binds it by under 0.01 eV. No negative state was found to be stable in the gap.", "Counting from the valence-band top, the study from r²SCAN's energies, in the same gap, has (+1/0) shallow, under 0.01 eV from the conduction-band bottom by a hydrogen-like model.", "At a charge of +1, it has 8 Mg at 2.80 Å, where Ge had 8 Mg at 2.76 Å.", "In HSE06 some of the charge is in a band at a charge of 0, so that state is left out.", "At a charge of −1 the extra electrons spread widely from each of the search's usual starting structures that settled in PBEsol, whose conduction band lies too low. So three distorted starting structures were relaxed again at a k-point where that band lies 0.61 eV higher. None gave a settled structure with those electrons localised in the gap. A DX centre isn't ruled out.", "These further numbers aren't settled. A state at a charge of 0 isn't counted, since some of the charge is in a band. If it is counted, then by HSE06's own states, at +1 and 0, (+1/0) lies 0.20 eV inside the conduction band. The energy of so spread an electron depends on the cell. At its one k-point, the perfect crystal's lowest empty level lies 0.47 eV above the conduction-band bottom, and the electron gains up to 0.13 eV by exchange with itself.", "The remaining notes are on the crystal's structure and ground state.", "In r²SCAN, a gap as narrow as this crystal's is often half the real one, or less."]}, "run_times": {"this_property": ["Our DFT code, r²SCAN single point (3 atoms, 5×5×5 k-mesh): 3 s on 4 vCPUs (Intel Xeon).", "Our DFT code, HSE06 single point with band energies (3 atoms, 6×6×6 k-mesh, bands at 1 k-point): 9 s on 16 vCPUs (Intel Xeon).", "Our DFT code, r²SCAN single point with band energies (3 atoms, 7×7×7 k-mesh, bands at 4 k-points): 4 s on 4 vCPUs (Intel Xeon).", "Our DFT code, r²SCAN DFPT Γ-point phonons, permittivity and Born charges with their ground state (3 atoms, 6×6×6 k-mesh, 9×9×9 k-mesh for the density and further k-points of its own for the field's response): 27 s on 4 vCPUs (Intel Xeon).", "pydefect, finite-size charge corrections, 7 runs: 2 s each on 4 vCPUs, summing to 14 s.", "Its runs, timed or not, include those on the perfect crystal, and the semilocal search for the defect's structures."]}}